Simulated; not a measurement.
{"material": "amorphous SiO₂/largely crystalline HfO₂ with an oxide layer of 75% La and 25% Tl", "family": "dipole layers between amorphous silica and largely crystalline hafnia", "design": {"dopant": "Tl", "codopant": "La", "share": 75}, "added_cations_1e14_per_cm2": {"La": 5.44, "Tl": 1.81}, "method": "Learned potentials made this structure. NEP89 quenched the two films, and PET-MAD relaxed them, and then, with every mass set to 25 u, melted the middle of the stack at 5000 K, held it at 3200 K for 4.5 ps, cooled it to 1400 K in 9 ps and then to 100 K, and relaxed it. r²SCAN at 500 eV (PAW, Γ point, dipole correction) then relaxed it for up to 12 steps, towards 0.12 eV/Å. Atoms tagged 0 stayed where the potentials put them, and those tagged 2 moved as one body. The undoped stacks' and crystalline oxides' values were calculated beforehand in the DFT code, with the same PAW files. A threshold shift is the vacuum step of a blank, which is the same stack with a layer of HfO₂, less this stack's.", "check_against_measurements": "This method missed its check: for six elements, differences between mean shifts were 0.32 V off, where 0.25 was allowed and predicting no change gives 0.44. That supports a large change's direction, and not its size. The other quantities are unchecked. No measured shift was compared for Tl.", "limits": "There is no silicon channel, gate metal or fixed charge, and the layer was put at the interface by hand. The potentials have no explicit long-range electrostatics. PET-MAD's energies favour large dipoles more than r²SCAN's do, so it probably exaggerates differences between layers. The slab's free faces can set its gap. The melt's height is fixed by an assumed volume for each oxide, which the added thickness mostly repeats.", "note": "This is one small glass. Its step scatters from glass to glass by 0.6 to 1.2 V, depending on the layer, so only the mean of many is a prediction. A state's shares are as the DFT code divides it among the atoms, and another division would give other shares.", "zero_of_the_shifts": "The blank only adds HfO₂ to HfO₂, which should shift nothing, yet its vacuum step lies 0.26 ± 0.05 V from that of the stack with no layer, for an unknown cause. So the zero of these shifts is unsure by about that much, and those from the blank were mostly more negative than the measured ones.", "threshold_shift_of_all_cells_V": {"mean": -0.825, "standard_error": 0.069, "cells": 127, "mean_from_the_stack_with_no_layer": -0.556}, "r2SCAN": {"vacuum_step_hafnia_less_silica_eV": -1.936, "slab_gap_eV": 3.515, "highest_filled_state_shares": {"Si": 0.03, "O": 0.71, "Hf": 0.01, "La": 0.01, "Tl": 0.23}, "lowest_empty_state_shares": {"Si": 0.01, "O": 0.36, "Hf": 0.05, "La": 0.23, "Tl": 0.36}, "threshold_shift_V": 0.335, "largest_force_left_eV_per_angstrom": 0.115, "dopants": {"La": {"effective_coordination_number": 4.8, "oxygen_bond_angstrom": 2.37, "share_of_its_oxygens_on_Si": 0.39, "share_of_its_oxygens_on_Hf": 0.5}, "Tl": {"effective_coordination_number": 3.64, "oxygen_bond_angstrom": 2.649, "share_of_its_oxygens_on_Si": 0.25, "share_of_its_oxygens_on_Hf": 0.62}}, "Si_O_Si_bridges": 44, "oxygens_on_one_Si": 8, "O_O_bonds": 0}, "structure_from_the_learned_potentials": {"cell_angstrom": [10.5, 10.5, 29.0], "elements": "Si Si Si Si O Si O O O O O O O O Si O Si O O O O Si Si O Si O Si Si O Si O Si O O Si O O Si Si O Si O O O Si O Si O O O O O O O O Si O O O Si O O O O O O Si O O O Si O O O O Hf Hf Hf O O Hf O Hf O Hf O O Hf O O Hf Hf O O Hf Hf O O Hf Hf O O O O Hf O O Hf O Hf O O Hf O O O O O O O Hf O O O O Hf Hf O O O O O Hf Hf O O O O O O O O Hf Hf O O La La La O Tl O La O La O O Tl La O O O", "tags": "101101010100101010011001100100000010100100011100110111110010110101011110122222222111122111122121111111221112212121212212111211212211122212122222111111111111111111", "positions_angstrom": [[4.664, 0.762, 13.645], [0.029, 0.477, 5.992], [5.45, 1.166, 10.776], [1.388, 1.062, 9.63], [0.359, 4.674, 5.353], [9.515, 2.697, 10.741], [9.82, 3.483, 7.375], [9.266, 1.251, 11.5], [0.684, 6.24, 7.562], [3.048, 0.484, 13.97], [0.181, 1.954, 5.34], [3.672, 9.9, 7.644], [10.098, 7.558, 9.725], [10.15, 7.222, 5.364], [4.633, 3.819, 9.287], [7.643, 7.976, 5.442], [10.336, 6.141, 8.937], [6.54, 6.491, 7.24], [8.519, 3.264, 5.072], [4.94, 0.03, 9.77], [0.946, 8.169, 11.843], [5.299, 6.483, 8.252], [2.772, 0.63, 7.043], [1.959, 4.258, 12.23], [8.342, 10.472, 11.015], [7.267, 3.893, 7.294], [9.726, 9.904, 8.513], [2.107, 4.929, 10.757], [4.418, 3.445, 7.743], [9.18, 8.419, 5.868], [9.658, 9.838, 5.192], [4.358, 3.107, 6.173], [4.987, 6.878, 5.161], [2.139, 1.494, 8.271], [9.261, 5.124, 12.825], [1.559, 10.446, 6.2], [2.313, 3.185, 18.173], [0.732, 6.16, 5.932], [6.57, 6.749, 5.651], [5.15, 7.987, 8.885], [3.713, 6.039, 5.824], [9.44, 8.628, 7.487], [3.912, 6.239, 7.428], [5.466, 2.618, 10.019], [4.164, 9.276, 9.109], [2.724, 6.402, 10.858], [8.556, 4.02, 8.249], [9.779, 0.637, 7.436], [6.879, 0.568, 11.294], [9.247, 6.491, 11.907], [2.232, 6.563, 5.431], [0.449, 2.366, 10.055], [5.432, 5.26, 9.33], [8.94, 9.108, 11.704], [8.444, 3.157, 9.627], [9.938, 7.84, 11.329], [7.074, 5.351, 5.001], [8.817, 5.601, 8.572], [9.666, 3.768, 11.941], [9.993, 3.36, 5.764], [0.681, 5.143, 9.929], [2.321, 0.862, 10.885], [3.708, 4.437, 5.476], [0.548, 10.157, 9.406], [3.584, 1.677, 6.084], [10.337, 5.481, 13.991], [7.146, 3.866, 5.67], [3.164, 3.989, 9.946], [3.017, 8.806, 10.156], [8.429, 10.164, 9.432], [2.575, 7.906, 11.46], [5.812, 2.971, 5.439], [0.743, 3.063, 20.201], [0.751, 6.696, 23.946], [7.754, 6.696, 23.939], [4.254, 0.077, 22.468], [6.003, 2.742, 23.569], [7.754, 0.079, 22.47], [6.003, 4.212, 22.176], [9.506, 6.741, 21.983], [9.503, 2.741, 23.576], [4.273, 0.353, 20.37], [4.077, 9.7, 18.602], [7.703, 2.837, 20.028], [0.761, 10.026, 18.327], [6.005, 6.74, 21.983], [9.504, 4.212, 22.185], [4.251, 4.255, 18.287], [0.946, 0.188, 16.489], [4.252, 5.569, 20.361], [7.919, 9.633, 18.485], [7.754, 5.327, 22.466], [7.75, 3.889, 23.996], [0.719, 5.977, 20.083], [0.754, 5.329, 22.472], [7.687, 4.184, 18.457], [2.678, 5.706, 18.306], [4.066, 9.557, 16.65], [0.75, 4.512, 18.422], [2.436, 1.963, 19.945], [7.879, 4.193, 16.452], [4.044, 4.126, 16.303], [2.5, 1.492, 21.986], [2.502, 9.465, 22.185], [9.514, 1.863, 19.9], [0.717, 0.448, 20.231], [2.164, 8.607, 18.875], [0.752, 0.079, 22.472], [6.005, 1.489, 21.986], [6.008, 6.678, 19.911], [2.5, 6.743, 21.988], [9.379, 0.584, 18.264], [4.254, 5.328, 22.467], [5.973, 5.522, 18.292], [4.255, 6.694, 23.942], [4.525, 7.978, 19.536], [9.502, 9.464, 22.18], [4.254, 3.887, 23.994], [4.242, 2.883, 19.907], [6.004, 9.461, 22.179], [5.998, 1.629, 19.812], [7.798, 0.337, 20.339], [7.748, 5.527, 20.347], [0.753, 1.447, 23.947], [9.124, 5.832, 18.24], [9.309, 6.948, 19.837], [2.503, 2.741, 23.572], [9.592, 3.253, 18.327], [7.752, 9.138, 23.996], [0.75, 9.139, 23.997], [9.857, 8.572, 18.796], [5.993, 2.935, 18.131], [2.674, 6.909, 19.829], [2.502, 7.992, 23.573], [4.254, 9.136, 23.996], [0.754, 3.889, 23.999], [7.501, 8.042, 19.699], [7.754, 1.446, 23.945], [0.573, 5.142, 16.571], [4.253, 1.445, 23.941], [2.504, 4.214, 22.183], [9.503, 1.492, 21.989], [6.004, 7.99, 23.569], [9.502, 7.99, 23.569], [6.478, 6.399, 15.315], [6.02, 0.045, 18.438], [3.008, 1.593, 16.167], [8.783, 6.216, 15.827], [1.957, 5.044, 14.813], [1.645, 2.87, 14.809], [9.57, 1.731, 15.879], [3.338, 8.031, 12.85], [1.609, 1.982, 12.644], [2.615, 0.637, 18.425], [6.126, 4.094, 15.031], [7.731, 8.766, 16.729], [5.027, 1.934, 14.724], [1.898, 8.778, 14.598], [5.78, 8.526, 15.39], [4.638, 1.461, 12.152], [7.88, 4.843, 13.569], [5.638, 10.015, 13.754]]}, "structure_after_r2SCAN": {"cell_angstrom": [10.5, 10.5, 29.0], "elements": "Si Si Si Si O Si O O O O O O O O Si O Si O O O O Si Si O Si O Si Si O Si O Si O O Si O O Si Si O Si O O O Si O Si O O O O O O O O Si O O O Si O O O O O O Si O O O Si O O O O Hf Hf Hf O O Hf O Hf O Hf O O Hf O O Hf Hf O O Hf Hf O O Hf Hf O O O O Hf O O Hf O Hf O O Hf O O O O O O O Hf O O O O Hf Hf O O O O O Hf Hf O O O O O O O O Hf Hf O O La La La O Tl O La O La O O Tl La O O O", "tags": "101101010100101010011001100100000010100100011100110111110010110101011110122222222111122111122121111111221112212121212212111211212211122212122222111111111111111111", "positions_angstrom": [[4.682, 0.979, 13.682], [0.029, 0.477, 5.992], [5.449, 1.177, 10.769], [1.384, 1.063, 9.63], [0.359, 4.674, 5.353], [9.535, 2.716, 10.748], [9.82, 3.483, 7.375], [9.252, 1.276, 11.481], [0.684, 6.24, 7.562], [3.085, 0.621, 14.014], [0.181, 1.954, 5.34], [3.672, 9.9, 7.644], [10.08, 7.594, 9.698], [10.15, 7.222, 5.364], [4.637, 3.826, 9.284], [7.643, 7.976, 5.442], [10.333, 6.165, 8.934], [6.54, 6.491, 7.24], [8.519, 3.264, 5.072], [4.926, 0.028, 9.785], [0.936, 8.123, 11.831], [5.299, 6.483, 8.252], [2.772, 0.63, 7.043], [1.998, 4.42, 12.255], [8.34, 10.49, 11.008], [7.267, 3.893, 7.294], [9.726, 9.904, 8.513], [2.158, 5.032, 10.757], [4.418, 3.445, 7.743], [9.18, 8.419, 5.868], [9.658, 9.838, 5.192], [4.358, 3.107, 6.173], [4.987, 6.878, 5.161], [2.139, 1.494, 8.271], [9.191, 5.149, 12.776], [1.559, 10.446, 6.2], [2.212, 3.511, 18.157], [0.732, 6.16, 5.932], [6.57, 6.749, 5.651], [5.142, 7.986, 8.892], [3.713, 6.039, 5.824], [9.44, 8.628, 7.487], [3.912, 6.239, 7.428], [5.472, 2.623, 10.002], [4.159, 9.279, 9.103], [2.836, 6.474, 10.872], [8.556, 4.02, 8.249], [9.779, 0.637, 7.436], [6.869, 0.567, 11.293], [9.195, 6.505, 11.845], [2.232, 6.563, 5.431], [0.473, 2.388, 10.066], [5.44, 5.261, 9.326], [8.96, 9.136, 11.701], [8.46, 3.166, 9.632], [9.924, 7.847, 11.304], [7.074, 5.351, 5.001], [8.817, 5.601, 8.572], [9.713, 3.804, 11.934], [9.993, 3.36, 5.764], [0.726, 5.229, 9.947], [2.314, 0.839, 10.88], [3.708, 4.437, 5.476], [0.538, 10.169, 9.409], [3.584, 1.677, 6.084], [10.21, 5.571, 13.973], [7.146, 3.866, 5.67], [3.179, 4.018, 9.98], [2.972, 8.841, 10.113], [8.425, 10.17, 9.427], [2.578, 7.976, 11.452], [5.812, 2.971, 5.439], [0.642, 3.43, 20.19], [0.635, 7.1, 23.952], [7.638, 7.1, 23.945], [4.138, 0.481, 22.475], [5.887, 3.146, 23.575], [7.637, 0.483, 22.476], [5.887, 4.616, 22.182], [9.389, 7.145, 21.99], [9.386, 3.145, 23.582], [4.143, 0.73, 20.381], [3.967, 10.042, 18.628], [7.583, 3.2, 20.018], [0.65, 10.356, 18.33], [5.888, 7.144, 21.99], [9.388, 4.617, 22.191], [4.132, 4.594, 18.253], [0.871, 0.401, 16.467], [4.144, 5.935, 20.379], [7.818, 9.992, 18.514], [7.638, 5.731, 22.472], [7.633, 4.293, 24.002], [0.609, 6.328, 20.109], [0.638, 5.733, 22.478], [7.576, 4.527, 18.437], [2.564, 6.038, 18.324], [3.995, 9.855, 16.682], [0.641, 4.848, 18.438], [2.329, 2.312, 19.934], [7.773, 4.496, 16.438], [3.927, 4.478, 16.257], [2.384, 1.897, 21.993], [2.386, 9.869, 22.191], [9.401, 2.218, 19.893], [0.615, 0.819, 20.243], [2.054, 8.953, 18.909], [0.635, 0.483, 22.478], [5.889, 1.894, 21.992], [5.898, 7.02, 19.912], [2.383, 7.148, 21.994], [9.289, 0.929, 18.267], [4.137, 5.732, 22.474], [5.856, 5.876, 18.282], [4.139, 7.098, 23.948], [4.418, 8.308, 19.503], [9.386, 9.868, 22.186], [4.138, 4.291, 24.001], [4.127, 3.254, 19.902], [5.888, 9.866, 22.186], [5.88, 2.002, 19.809], [7.699, 0.714, 20.355], [7.637, 5.885, 20.345], [0.637, 1.851, 23.953], [9.059, 6.158, 18.237], [9.196, 7.291, 19.829], [2.387, 3.145, 23.578], [9.478, 3.596, 18.336], [7.636, 9.542, 24.003], [0.634, 9.543, 24.003], [9.747, 8.918, 18.821], [5.871, 3.277, 18.125], [2.563, 7.253, 19.832], [2.386, 8.396, 23.579], [4.138, 9.54, 24.002], [0.637, 4.294, 24.005], [7.388, 8.386, 19.696], [7.637, 1.851, 23.952], [0.502, 5.382, 16.553], [4.136, 1.849, 23.947], [2.387, 4.618, 22.189], [9.386, 1.896, 21.996], [5.888, 8.394, 23.575], [9.386, 8.395, 23.576], [6.57, 6.69, 15.198], [5.91, 0.4, 18.479], [2.936, 1.833, 16.164], [8.79, 6.442, 15.788], [1.872, 5.194, 14.743], [1.553, 2.996, 14.766], [9.546, 2.052, 15.788], [3.331, 8.205, 12.831], [1.772, 2.123, 12.574], [2.502, 0.971, 18.42], [6.051, 4.399, 14.949], [7.596, 9.115, 16.781], [4.926, 2.258, 14.659], [1.976, 8.976, 14.642], [5.737, 8.771, 15.45], [4.619, 1.523, 12.129], [7.78, 4.814, 13.432], [5.733, 10.313, 13.87]]}, "run_times": ["melt and quench of 2 cells with the learned potential PET-MAD, 64 runs (162 atoms): 4,202 to 8,250 s each on 4 vCPUs (AMD EPYC).", "r²SCAN relaxation, 127 runs (162 atoms): 141 to 1,299 s each on 16 vCPUs (AMD EPYC, Intel Xeon).", "HSE06 single point, 4 runs (162 atoms): 503 to 770 s each on 16 vCPUs (AMD EPYC, Intel Xeon)."]}